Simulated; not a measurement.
{"formula": "NbV2Se6", "space_group": "C2/m", "property": "Bader charges", "method": {"name": "r²SCAN+rVV10, with Bader's analysis of the density", "program": "our DFT code", "known_error": "In our tests on over 100 crystals, our DFT code's and VASP's mean charges of an element differed by 0.01 e in the median, and by about 0.3 e at most, in perchlorates, where our DFT code's match a calculation with all the electrons."}, "notes": ["A Bader charge is not an oxidation state: in a salt it's usually smaller, and in an alloy it also counts how the atoms share the space.", "Our own script averages the atoms' charges, and gives any maximum of the density on a bond between two like atoms of a non-metal or metalloid to those atoms.", "Electrons between the atoms, as in an electride, count as an atom's unless the density has a maximum there.", "The remaining notes are on the crystal's structure and ground state.", "Without a U, r²SCAN+rVV10 can turn an insulating sulfide or selenide with moments into a metal, as r²SCAN did GaV₄S₈ in our tests, though most such metals had no gap in HSE06 either.", "r²SCAN+rVV10 can give a metal moments that are too large, or that the real one lacks, and can choose the wrong order."], "caution": "The crystal's structure or ground state is in some doubt; see the notes after the results.", "structure": {"cell": {"a": 16.041, "b": 3.486, "c": 7.494, "beta": 109.87}, "sites": [["Nb", "2a", 0, 0, 0], ["V", "4i", 0.3269, 0, 0.6592], ["Se", "4i", 0.1694, 0, 0.0931], ["Se", "4i", 0.1664, 0, 0.5782], ["Se", "4i", 0.4966, 0, 0.7432]], "relaxed_in": "r²SCAN+rVV10", "starting_structure": "a calculated one from the Alexandria database"}, "values": {"mean_charges_e": {"Nb": 1.69, "V": 1.39, "Se": -0.74}, "mean_basin_volumes_Å3": {"Nb": 13.1, "V": 9.9, "Se": 27.4}}, "ground_state": {"method": "r²SCAN+rVV10", "program": "our DFT code", "energy_above_hull_meV_per_atom": 37, "magnetic_order": "ferromagnetic", "kind_of_order_is_decided_in_this_method": false}, "notes_on_the_results": {"notes": ["The remaining notes are on the crystal's structure and ground state.", "The magnetic order is undecided, since the lowest states are too close to rank with confidence."]}, "run_times": {"this_property": ["Our DFT code, r²SCAN+rVV10 single point with Bader charges (9 atoms, 640 k-points, spin-polarised): 85 s on 16 vCPUs (AMD EPYC)."]}}